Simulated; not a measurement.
{"formula": "SrScZn4", "space_group": "P6/mmm", "property": "electric field gradients and quadrupole couplings", "method": {"name": "r²SCAN", "program": "dft", "known_error": "In our tests on 74 crystals, 83 quadrupole couplings of various elements lay typically 10% from the measured ones, and within 25% four times in five, though small ones can be far off."}, "notes": ["The gradients are for atoms at rest. Vzz is the tensor's principal value of largest size. A coupling is the size of eQVzz/h, for the isotope's tabulated quadrupole moment Q (Stone, IAEA, INDC(NDS)-0833, 2021)."], "caution": "Some of these results are doubtful; see the notes after them.", "values": {"sites": {"Sr": {"Vzz_1e21_V_per_m2": -6.26, "asymmetry": 0.0, "isotope": "87Sr", "quadrupole_coupling_size_MHz": 46.2, "highest_NQR_line_MHz": 7.7}, "Sc": {"Vzz_1e21_V_per_m2": 0.96, "asymmetry": 0.0, "Vzz_axis": "along c", "isotope": "45Sc", "quadrupole_coupling_size_MHz": 5.11, "highest_NQR_line_MHz": 1.1}, "Zn": {"Vzz_1e21_V_per_m2": 6.25, "asymmetry": 0.0, "isotope": "67Zn", "quadrupole_coupling_size_MHz": 18.4, "highest_NQR_line_MHz": 5.53}}}, "structure": {"cell": {"a": 4.418, "c": 7.388}, "sites": [["Sr", "1a", 0, 0, 0], ["Sc", "1b", 0, 0, 0.5], ["Zn", "4h", "1/3", "2/3", 0.3145]], "relaxed_in": "r²SCAN", "starting_structure": "a guess, made by putting other elements into another crystal's structure, and relaxing or resizing it with learned potentials"}, "ground_state": {"method": "r²SCAN", "program": "dft", "energy_above_hull_meV_per_atom": 0, "magnetic_order": "none"}, "notes_on_the_results": {"notes": ["At Sr and Zn, a coarser mesh of k-points may change the gradient by up to a quarter, or by 0.04 × 10²¹ V/m² where it is small."]}, "run_times": {"this_property": ["r²SCAN single point with electric field gradients (6 atoms, 3,971 k-points): 7 s on 16 vCPUs (AMD EPYC).", "r²SCAN single point with electric field gradients (6 atoms, 2,025 k-points): 13 s on 4 vCPUs (AMD EPYC).", "Together these used 2.7 vCPU-minutes."]}}